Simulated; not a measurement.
{"formula": "SrAg3O4", "space_group": "Pm-3n", "property": "Bader charges", "method": {"name": "r²SCAN, with Bader's analysis of the density", "program": "our DFT code", "known_error": "In our tests on over 100 crystals, our DFT code's and VASP's mean charges of an element differed by 0.01 e in the median, and by about 0.3 e at most, in perchlorates, where our DFT code's match a calculation with all the electrons."}, "notes": ["A Bader charge is not an oxidation state: in a salt it's usually smaller, and in an alloy it also counts how the atoms share the space.", "Our own script averages the atoms' charges, and gives any maximum of the density on a bond between two like atoms of a non-metal or metalloid to those atoms.", "Electrons between the atoms, as in an electride, count as an atom's unless the density has a maximum there."], "caution": "The crystal's structure or ground state is in some doubt; see the notes after the results.", "values": {"mean_charges_e": {"Ag": 0.84, "Sr": 1.61, "O": -1.03}, "mean_basin_volumes_Å3": {"Ag": 16.1, "Sr": 15.3, "O": 11.9}}, "structure": {"cell": {"a": 6.059}, "sites": [["Ag", "6c", 0.25, 0, 0.5], ["Sr", "2a", 0, 0, 0], ["O", "8e", 0.25, 0.25, 0.25]], "relaxed_in": "r²SCAN", "starting_structure": "a calculated one, made by putting other elements into a structure from the Materials Project or the Crystallography Open Database and relaxing it with the learned potential PET-OMat"}, "ground_state": {"method": "r²SCAN", "program": "our DFT code", "energy_above_hull_meV_per_atom": 0, "magnetic_order": "none"}, "notes_on_the_results": {"notes": ["The remaining notes are on the crystal's structure and ground state.", "By the formula's charges, there are holes on its Ag or its anions, which r²SCAN may spread too far. So the real crystal may have moments or a gap, as most other salts with such holes do in our calculations."]}, "run_times": {"this_property": ["Our DFT code, r²SCAN single point with Bader charges (16 atoms, 500 k-points): 26 s on 4 vCPUs (Intel Xeon)."]}}